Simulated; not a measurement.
{"formula": "TiF3", "space_group": "Cmmm", "property": "refractive index and optical absorption", "method": {"name": "r²SCAN+U by independent particles, moved to HSE06's gap, without excitons, local fields, phonons or spin–orbit coupling", "program": "dft", "known_error": "We have no test on magnets, and in our tests on 54 other crystals with direct gaps over 1.2 eV, it missed the refractive index measured below the gap by 3% on average."}, "notes": ["HSE06 can hold up moments and open a false gap in a compound that is really a metal, as many with one d electron or a mixed valence are.", "The onsets share the error of HSE06's gap. In our tests on 44 magnetic insulators of 3d metals, HSE06 missed the measured gap, mostly an edge of absorption, by 0.7 eV on average, and was usually too wide.", "The remaining notes are on the crystal's structure and ground state.", "In our tests on five chlorides and bromides, the gap in r²SCAN with a U was up to 1.5 eV too narrow. We have tested no fluoride, whose gap may be several eV too narrow.", "r²SCAN+U can choose the wrong magnetic order, or give one to a crystal that really has none.", "A U can give moments to a compound with one d electron that really has none, as it does the metal SrVO₃, and VO₂, whose ions really pair.", "With a U, an order of the d orbitals can distort a crystal far more than it really does."], "caution": "Some of these results are doubtful; see the notes after them.", "values": {"refractive_index_at_long_wavelengths": 1.49, "electronic_permittivity": 2.22, "refractive_index_at_589_nm": 1.52, "refractive_index_at_589_nm_by_polarisation": {"along a": 1.53, "along b": 1.53, "along c": 1.5}, "birefringence_at_long_wavelengths": 0.016, "birefringence_at_589_nm": 0.03, "abbe_number": null, "onset_of_direct_absorption_at_1_per_μm_eV": 2.88, "onset_above_band_gap_eV": 0.44, "onset_of_direct_absorption_at_10_per_μm_eV": 3.23, "direct_absorption_at_589_nm_per_μm": 0, "efficiency_of_an_ideal_solar_cell_0.5_μm_thick_by_direct_absorption_percent": 5.3}, "structure": {"cell": {"a": 5.421, "b": 5.709, "c": 3.971}, "sites": [["Ti", "2a", 0, 0, 0], ["F", "2d", 0, 0, 0.5], ["F", "4e", 0.25, 0.25, 0]], "relaxed_in": "r²SCAN+U (U = 1.4 eV on Ti)", "starting_structure": "a calculated one from the Alexandria database"}, "ground_state": {"method": "r²SCAN+U", "program": "dft", "energy_above_hull_meV_per_atom": 19, "magnetic_order": "antiferromagnetic"}, "notes_on_the_results": {"notes": ["Every transition is moved up by 1.22 eV, which makes the least direct gap 2.43 eV, as in HSE06. That is also its band gap.", "The transition across r²SCAN+U's least direct gap is forbidden or nearly so: its Kane energy 2|p|²/m is under 0.01 eV. No transition at that point up to 3.0 eV higher has a mean Kane energy of 1 eV.", "Direct absorption that is under 1 per μm, but can still matter in a thick piece, begins at the least direct gap of 2.43 eV.", "Some polarisation reaches 1 per μm at 2.77 eV, and at 3.21 eV all of them do, a spread of 0.44 eV. By axis, it is first reached at 2.77 eV along a, 3.10 eV along b and 3.21 eV along c. In between, the strongest absorption falls back to 1.6 per μm, at 3.07 eV.", "Up to 9 eV, the mean ε₂, smoothed by 0.1 eV, has peaks of 0.68 at 3.3 eV, 0.84 at 5.4 eV and 2.0 at 8.2 eV.", "The mean index rises by 0.0363 from 656 to 486 nm, for an Abbe number of 14.3, which doesn't count, since the crystal absorbs at or near those wavelengths.", "Sunlight (AM1.5G) offers 7.0 mA/cm² above the band gap of 2.43 eV, of which a film 500 nm thick on a mirror, with no reflection at its front, absorbs 2.7. With only the radiative loss of a perfect absorber with that gap, a film's efficiency would be 5.3%. That is as uncertain as the absorption near the edge.", "The shift exceeds the gap that it corrects, so the strength of the absorption near the edge is uncertain. Where that absorption is strong, the index is uncertain too, even at long wavelengths. In a magnet one shift for all transitions is crude, and those within an ion's own shell, which colour many such crystals, are missing.", "The remaining notes are on the crystal's structure and ground state.", "The crystal's relaxation began in space group R-3m with 4 atoms in the primitive cell, and didn't keep that symmetry.", "The crystal lies 19 meV per atom above another structure of this formula, one from the Materials Project in space group C2/c.", "The pattern of the opposed spins is in doubt, since the order that was lowest in rougher runs seems to lack a change of structure by which the ground state gained."]}, "run_times": {"this_property": ["HSE06 single point with band energies (16 atoms, 36 k-points, bands at 4 k-points, spin-polarised): 26 s on 16 vCPUs (AMD EPYC).", "r²SCAN+U single point with independent-particle optics (16 atoms, 216 k-points, 138 bands, k·p interpolation between the k-points, spin-polarised): 70 s on 16 vCPUs (AMD EPYC).", "r²SCAN+U single point with independent-particle optics (16 atoms, 216 k-points, 1 k-point for the optics, 42 empty bands, spin-polarised): 32 s on 16 vCPUs (AMD EPYC).", "Together these used 34 vCPU-minutes."]}}